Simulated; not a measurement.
{"formula": "CsRb2SiF7", "space_group": "P4/mbm", "property": "vacancy", "of": {"defect": "F vacancy", "site": ["F", "2b", 0, 0, 0.5], "charge": 0}, "method": {"name": "r²SCAN supercell, relaxed in a fixed cell", "program": "dft", "known_error": "In 25 pure metals the vacancy's energy was 0.3 eV from the measured one on average and up to 1.1 eV off, and five vacancies other than O's in compounds with a gap were 0.2 to 1.1 eV too low; no alloy or metallic compound was checked, and of magnetic compounds only two oxides, whose O vacancies were 0.3 and 0.9 eV too high."}, "notes": ["It is in a supercell of 88 atoms that repeats every 11.7 Å.", "In the compound the chemical potential of F is at most its element's, and wherever it is lower, the vacancy costs less by as much.", "Only the neutral defect was calculated, though in a crystal with a gap a charged one may cost less.", "An element's sites are numbered in the order in which the structure lists them.", "The remaining notes are on the crystal's structure and ground state.", "The gap of a halide in r²SCAN is typically 25 to 35% too narrow, by our tests."], "structure": {"cell": {"a": 8.031, "c": 5.859}, "sites": [["Cs", "2a", 0, 0, 0], ["Rb", "4h", 0.1935, 0.6935, 0.5], ["Si", "2d", 0, 0.5, 0], ["F", "2b", 0, 0, 0.5], ["F", "4g", 0.1488, 0.6488, 0], ["F", "8k", 0.3948, 0.8948, 0.2068]], "relaxed_in": "r²SCAN", "starting_structure": "a measured one from the Crystallography Open Database"}, "values": {"formation_energy_with_its_atom_put_in_its_element_eV": 6.38, "the_same_with_no_atom_moved_eV": 6.49, "element_as": "F₂ molecules", "change_of_net_moment_muB": 1.0}, "ground_state": {"method": "r²SCAN", "program": "dft", "energy_above_hull_meV_per_atom": 0, "magnetic_order": "none"}, "notes_on_the_results": {"notes": ["Of the sites that DFT relaxed, the cheapest is F1.", "Relaxing moves the nearest atoms: 4 Rb by 0.15 Å outwards; 2 Cs by 0.06 Å outwards.", "The crystal's gap in r²SCAN is 6.63 eV, and the vacancy leaves 1.0 electrons in it, about 5.3 eV above the valence band.", "A learned potential (PET-OMat) gave DFT its first guesses, and found no other low minimum by pushing the atoms around this vacancy. Also relaxed: F2, 0.18 eV higher (its largest move is F's 0.08 Å and its highest filled level lies about 3.4 eV above the valence band); F3, 0.26 eV higher (its largest move is F's 0.08 Å and its highest filled level lies about 3.5 eV above the valence band)."]}, "run_times": {"this_property": ["The learned potential PET-OMat, relaxations of a supercell with a vacancy (87 atoms, 3 defect positions): 3.5 min on 16 vCPUs (AMD EPYC).", "r²SCAN relaxation in a fixed cell, 7 runs (4 k-points): from 17 s (88 atoms, 4 steps) to 74 s (87 atoms, 9 steps) on 16 vCPUs, summing to 4.2 min.", "r²SCAN single point, 10 runs (87 atoms, spin-polarised): from 28 s (4 k-points) to 90 s (3×3×3 k-mesh) on 16 vCPUs, summing to 7.4 min.", "r²SCAN single point, 2 runs (22 atoms): 10 s (16 k-points) and 18 s (108 k-points) on 4 vCPUs (Intel Xeon).", "Together these used 4.0 vCPU-hours.", "Its runs, timed or not, include those on the perfect crystal, but not any shared ones behind its element's energy."]}}